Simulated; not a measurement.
{"formula": "YIr3B", "space_group": "Pm-3m", "property": "relaxed structure and formation energy", "method": {"name": "r²SCAN", "program": "our DFT code", "known_error": "On alloys and other crystals with few anions or none in our tests, it missed measured formation enthalpies by 0.05 eV per atom and volumes by 1.5% on average. Its competing phases and elements may have used any of our builds. Put on one zero, their energies agreed within 0.13 meV per atom in nine of ten, but about one magnetic run in fifty ended in another state."}, "notes": ["A learned potential took the relaxation's first steps, and DFT finished it. No distortion of lower symmetry was looked for, except any that an order of spins or orbitals brings, so the crystal may be unstable against one.", "The values with spin–orbit coupling rest on a further run, with no atom moved. All the others leave it out. In our tests on six compounds, our DFT code and VASP differed by 0.01 eV per atom on average in the coupling's effect on the formation energy.", "The hull is built from a list of measured and predicted phases of these elements, in the same method. Most of those were relaxed by a learned potential and then loosely by DFT, which in a few left the potential's cell as it was.", "In our tests the cohesive energies of 22 transition metals missed by 0.4 eV per atom on average, and a compound carries its elements' errors in proportion.", "The states at the Fermi level are averaged over about 0.1 eV.", "The formation energy is relative to hcp Y (ferromagnetic in r²SCAN, unlike the real metal; the moments lower that metal by about 40 meV per Y atom), fcc Ir and α-rhombohedral B.", "Our list of phases has no other structure of this formula, so none was compared."], "values": {"formation_energy_eV_per_atom": -0.695, "energy_above_hull_meV_per_atom": 39, "cohesive_energy_eV_per_atom": 7.03, "band_gap_eV": 0.0, "states_at_fermi_level_per_eV_per_atom": 0.47, "unenhanced_sommerfeld_coefficient_mJ_per_K2_per_mol_of_atoms": 1.1, "density_g_per_cm3": 15.17, "volume_Å3_per_atom": 14.81, "magnetic_order": "none", "formation_energy_with_spin_orbit_eV_per_atom": -0.656, "band_gap_with_spin_orbit_eV": 0.0, "states_at_fermi_level_with_spin_orbit_per_eV_per_atom": 0.48, "dimensions_of_bonding": 3, "is_polar": false, "nearest_neighbours_Å": {"Ir–B": 2.1, "Y–Ir": 2.97}, "neighbours": {"Y": "12 Ir at 2.97 Å [cuboctahedron]", "Ir": "2 B at 2.10 Å (180° apart), 4 Y at 2.97 Å and 8 Ir at 2.97 Å", "B": "6 Ir at 2.10 Å [BIr₆ octahedron]"}, "lowest_mixture_of_other_formulas": [{"formula": "Y2Ir5B2", "space_group": "R-3m", "share_of_atoms": 0.9, "formation_energy_eV_per_atom": -0.815, "structure_is_by_analogy": true}, {"formula": "Ir", "share_of_atoms": 0.1}], "energy_above_that_mixture_meV_per_atom": 39}, "structure": {"cell": {"a": 4.199}, "sites": [["Y", "1a", 0, 0, 0], ["Ir", "3c", 0, 0.5, 0.5], ["B", "1b", 0.5, 0.5, 0.5]], "relaxed_in": "r²SCAN", "before_relaxation": {"source": "a calculated one, made by putting other elements into a structure from the Materials Project or the Crystallography Open Database and relaxing it with the learned potential PET-OMat", "space_group": "Pm-3m", "cell": {"a": 4.226}, "sites": [["Y", "1a", 0, 0, 0], ["Ir", "3c", 0, 0.5, 0.5], ["B", "1b", 0.5, 0.5, 0.5]]}}, "notes_on_the_results": {"notes": ["The relaxed crystal is itself among the listed phases, one built by analogy with a form of YRh₃B.", "No lower state came from starting with parallel spins."]}, "run_times": {"relaxation_and_ground_state": ["The learned potential PET-MAD, first guess at the structure, which DFT may not use (5 atoms): 10 s on 4 vCPUs (Intel Xeon).", "Our DFT code, r²SCAN single point, 5 runs (5 atoms): from 4 s (500 k-points, light settings) to 7 s (1,372 k-points) on 4 vCPUs (AMD EPYC), summing to 27 s.", "Our DFT code, r²SCAN relaxation (5 atoms, 500 k-points, 5 steps): 7 s on 4 vCPUs (AMD EPYC).", "Our DFT code, r²SCAN single point with band energies (5 atoms, 686 k-points, bands at 118 k-points): 7 s on 4 vCPUs (AMD EPYC).", "Our DFT code, r²SCAN single point with density of states (5 atoms, 256 k-points, 2,048-point k-mesh for the density of states): 8 s on 4 vCPUs (AMD EPYC).", "Our DFT code, r²SCAN+SOC single point with density of states (5 atoms, 256 k-points, 2,048-point k-mesh for the density of states): 8 s on 16 vCPUs (AMD EPYC).", "Together these used 6.1 vCPU-minutes."]}}